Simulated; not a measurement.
{"formula": "Y3RuSe", "space_group": "P2_1/m", "property": "magnetic ground state among collinear orders", "method": {"name": "r²SCAN+rVV10", "program": "dft", "known_error": "On metals with no moment on V to Ni or in an f shell in our tests, it told rightly whether a magnet has a net moment or is an antiferromagnet in 4 of 7, gave moments to 7 of 18 that have no magnetic order, and made weak magnets' moments several times too large. Its competing phases and elements may have used any of our builds. Put on one zero, their energies agreed within 0.13 meV per atom in nine of ten, but about one magnetic run in fifty ended in another state."}, "notes": ["The moments are spins alone, and a site's is that within a sphere whose radius is about 0.4 of its atom's shortest bond.", "A label such as Y2 counts that element's sites, in the structure's order."], "caution": "Some of these results are doubtful; see the notes after them.", "values": {"magnetic_order": "antiferromagnetic", "kind_of_order_is_decided_in_this_method": true, "net_moment_μB_per_formula_unit": 0.0, "site_moments_μB": {"Y2": [0.04, -0.04], "Ru": [0.13, -0.13]}, "list_of_orders": [{"order": "parallel spins", "energy_meV_per_magnetic_atom": 0}, {"order": "the ground state's order (spins opposed in all of the Ru–Ru pairs at 4.67 Å and all at 6.84 Å)", "energy_meV_per_magnetic_atom": 1.0}, {"order": "spins opposed in all of the Ru–Ru pairs at 4.67 Å and none at 6.84 Å", "energy_meV_per_magnetic_atom": 1.8}, {"order": "no moments", "energy_meV_per_magnetic_atom": 16.9}]}, "structure": {"cell": {"a": 8.272, "b": 3.712, "c": 8.68, "beta": 103.09}, "sites": [["Y", "2e", -0.0022, 0.25, 0.1791], ["Y", "2e", 0.6176, 0.25, 0.8975], ["Y", "2e", 0.6972, 0.25, 0.3994], ["Ru", "2e", 0.2624, 0.25, 0.8429], ["Se", "2e", 0.3371, 0.25, 0.3514]], "relaxed_in": "r²SCAN+rVV10", "starting_structure": "a calculated one from the Alexandria database"}, "ground_state": {"method": "r²SCAN+rVV10", "program": "dft", "energy_above_hull_meV_per_atom": 107}, "notes_on_the_results": {"notes": ["By their coarse meshes of k-points, the list's energies can be several meV off.", "Spins are parallel out to 3.71 Å, and opposed in all of the Ru–Ru pairs at 4.63 Å and in all at 5.92 Å. The spins form alternating (100) layers, 3.8 to 4.2 Å apart. Only some starts reach its moments, and DFT often gives such a metal moments that the real one lacks, so this one's may not be real.", "This is the lowest state found from 12 collinear starts. The list's distances and energies, per Ru, are from rougher runs with fewer k-points, on the structure relaxed from parallel spins. With the two compared states relaxed and with the full k-points, this state lies 5.8 meV per Ru below the state with weak moments."]}}